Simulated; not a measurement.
{"property": "adsorption energy", "adsorbate": "SiMe4", "adsorbate_name": "tetramethylsilane", "adsorbate_formula": "C4H12Si", "surface": "bare Rh(111)", "series": ["Adsorption of trimethylsilyl compounds, Me3SiX, on bare Rh(111), changing the group X", "Adsorption of the methylchlorosilanes on bare Rh(111), changing the number of Cl", "Adsorption of the compounds SiX4 on bare Rh(111), changing the ligands", "Adsorption of SiMe4 on the close-packed faces of bare metals, changing the metal"], "definition": "The energy of the slab with one adsorbate, less those of the relaxed clean slab and the free adsorbate, so that a negative one means binding. It has no zero-point, thermal or spin–orbit term.", "method": "Plane-wave PAW DFT, with a dipole correction and Gaussian smearing of 0.2 eV, extrapolated to none. r²SCAN+rVV10 relaxed the slabs at a cutoff of 570 eV with a shifted 2×2 mesh, and their energies are single points with a Γ-centred 3×3 mesh. rev-vdW-DF2 and vdW-DF2 each relaxed the lowest structure and its references again, with no search of its own (so a looser form may be lower in it) and with the slab scaled to its own lattice, at 510 eV (570 for vdW-DF2). The free adsorbate is in a box, at Γ with 0.01 eV of smearing, relaxed from a conformer that the learned potential OrbMol chose. The DFT code's cutoffs are the middle of a smooth edge, and its single points have its search for lower electronic states. The slab's runs have no spin, though r²SCAN+rVV10 would lower the clean one's free energy at this smearing by 0.10 eV by making it magnetic, which is probably an artefact.", "slab": "The slab was cut from the bulk crystal, with 4 atomic layers. The lowest 2 are held at the bulk's places. Its cell has 64 Rh, and one adsorbate on one side, which is 1.01 per nm².", "search": "The learned potential PET-MAD with D3 and another learned potential proposed poses from 240 starts and 48 further moves. DFT took a few steps in 10 trials, and went on to relax 4. The search was for the whole molecule, and didn't look for its reactions, whose products may lie much lower. Starts were put in contact, so a barrier may lie between the gas and a structure here.", "known_errors": "Against 16 measured energies of NH₃ and small organic molecules on Cu, Ag, Au and Pt, r²SCAN+rVV10 failed our check. It missed them by 0.22 eV on average (31% of their mean), always binding too strongly, and changes between like cases by 0.22 eV (42%). The other methods' errors in the energies were 11% in rev-vdW-DF2, 34% in vdW-DF2 and 55% in RPBE (4 cases). None of those adsorbates had Si. Against the RPA on its own structures, on Cu, Ru, Mo and TiN, r²SCAN+rVV10 bound molecules more strongly by 0.42 eV on average (44%, in 38 cases), and atoms and radicals by 0.45 eV (12%, in 17). rev-vdW-DF2 did so by 21% and 13%. In 70 random cases, two searches that were at least as thorough as this one differed by over 0.05 eV in five (by up to 1.2 eV, or about 50%), and in a sixth only one of them found a minimum with the molecule whole. So a lower structure is missed in a few per cent or more. In 25 cases, 1.3 to 2 times the area moved the energy by 0.02 eV on average (1%), and 0.19 at most. On ten metallic faces two more held layers moved CO's and O's energies by 0.06 eV on average (2%), and by 0.13 at most.", "adsorption_energy_eV": {"r²SCAN+rVV10": -0.65, "rev-vdW-DF2": -0.49, "vdW-DF2": -0.43}, "agreement": "The 3 functionals agree on the sign. They span 0.22 eV, or 34% of r²SCAN+rVV10's value.", "log10_of_the_desorption_rate_per_s": {"about": "Only an estimate, which takes the binding energy for the barrier. Its prefactor of 1e16 per second is assumed, and could be off by two or three powers of ten. Each 0.1 eV of error in the energy is about another, and r²SCAN+rVV10 mostly binds too strongly, so the true rate is probably higher, and may lie outside the range. A reaction may come first.", "150 °C": {"r²SCAN+rVV10": 8, "range_over_the_functionals": [8, 11]}, "300 °C": {"r²SCAN+rVV10": 10, "range_over_the_functionals": [10, 12]}}, "in_r²SCAN+rVV10": {"geometry": {"about": "A bond here is a distance within 0.4 Å of the sum of two covalent radii, or 0.3 Å with H.", "binding": "1 of its H is bonded to 1 Rh of the surface.", "bonds_to_the_surface": {"adsorbate H (which had bonds to 1 C) to surface Rh": {"ang": [1.97], "bond_index_ICOBI": [0.07]}}, "height_of_its_lowest_C_over_the_outermost_Rh_ang": 2.81, "its_most_changed_bonds_free_and_adsorbed_ang": {"C–H": [[1.092, 1.126], [1.092, 1.104], [1.093, 1.099], [1.093, 1.094]], "Si–C": [[1.873, 1.887], [1.873, 1.869], [1.872, 1.869], [1.873, 1.87]]}, "largest_move_in_the_slab_but_for_H_ang": {"Rh": 0.05}, "shortest_distance_to_its_periodic_images_ang": 5.93}, "parts_of_the_energy_eV": {"straining_the_slab": 0.02, "straining_the_adsorbate": 0.09, "between_its_periodic_images_without_the_slab": 0.0, "joining_the_two_in_those_shapes": -0.76}, "rVV10's_term_within_the_whole_eV": -0.46, "bader_charges_e": {"net_on_the_adsorbate's_atoms": 0.03, "at_its_closest_bonds_before_and_after": {"adsorbate H (which had bonds to 1 C)": [0.0, -0.03], "surface Rh": [-0.06, 0.0]}}, "dipole_of_the_free_adsorbate_debye": 0.0, "work_function_clean_and_covered_eV": [5.23, 4.49], "d_band_centre_of_the_clean_site_from_the_fermi_level_eV": {"Rh": -1.91}, "other_relaxed_structures": [{"binding": "Its H is near enough to the surface's Rh for a long or partial bond.", "closest_bonds": ["adsorbate H (which had bonds to 1 C) to surface Rh, 2.13 Å"], "energy_from_the_same_zero_eV": -0.65}], "structure": {"about": "In Å, from the slab's nearest atom, with z along the outward normal.", "cell_ang": [[10.714, 0.0, 0.0], [-5.357, 9.279, 0.0], [0.0, 0.0, 27.0]], "adsorbate": ["Si -1.35 0.65 3.90", "C -2.98 -0.07 3.31", "H -3.21 0.30 2.30", "H -3.82 0.24 3.94", "H -2.96 -1.16 3.27", "C -1.40 2.51 3.76", "H -2.17 2.95 4.39", "H -0.44 2.96 4.03", "H -1.62 2.81 2.72", "C -0.99 0.11 5.65", "H -1.77 0.45 6.34", "H -0.04 0.51 6.00", "H -0.94 -0.98 5.73", "C 0.00 0.01 2.76", "H -0.14 0.67 1.85", "H -0.12 -1.05 2.52", "H 1.02 0.19 3.10"], "nearest_atoms_of_the_slab": ["Rh 0.00 0.00 0.00", "Rh -2.70 0.00 -0.05", "Rh -1.36 2.35 -0.06", "Rh 1.34 2.34 -0.06", "Rh -1.35 -2.33 -0.06", "Rh -5.37 0.01 -0.06", "Rh -4.03 2.33 -0.06", "Rh 1.34 -2.33 -0.06", "Rh 2.68 0.01 -0.06", "Rh -2.69 4.65 -0.05", "Rh -4.03 -2.32 -0.05", "Rh -0.01 4.65 -0.05"]}}, "as_the_other_functionals_relaxed_it": {"rev-vdW-DF2": {"lattice_longer_by_percent": 0.6, "binding": "Its H is near enough to the surface's Rh for a long or partial bond.", "distance_from_its_H_to_Rh_ang": 2.28}, "vdW-DF2": {"lattice_longer_by_percent": 4.3, "binding": "No atom of it is within bonding distance of the surface, and it has no ordinary hydrogen bond.", "distance_from_its_H_to_Rh_ang": 2.61}}, "orbital_levels_from_the_vacuum_eV": {"about": "An empty level within 1.2 eV of the vacuum is left out.", "r²SCAN+rVV10": {"free_adsorbate": {"highest_filled": -7.26}}}, "runs_below": "They are those on the slab with its adsorbate, and any that ran out of memory. The references' had like inputs, and are left out with their warnings. The first steps were stopped after six on purpose, which the DFT code can call a failure.", "run_times": ["relaxations with a learned potential, and not DFT (81 atoms): 26 s on one shared H100.", "search for poses with the learned potential PET-MAD-S 1.6.0 and D3 (81 atoms): 1,068 s on 16 vCPUs (AMD EPYC).", "r²SCAN+rVV10 first steps from several poses in the DFT code, 3 runs (81 atoms): 1,099 to 2,490 s each on 8 vCPUs (Intel Xeon).", "r²SCAN+rVV10 relaxation, 3 runs (81 atoms): 83 to 1,084 s each on 8 vCPUs (AMD EPYC, Intel Xeon).", "r²SCAN+rVV10 single point, 3 runs (81 atoms): 249 to 1,996 s each on 8 vCPUs (AMD EPYC, Intel Xeon).", "rev-vdW-DF2 relaxation (81 atoms): 1,565 s on 8 vCPUs (Intel Xeon).", "rev-vdW-DF2 single point (81 atoms): 265 s on 8 vCPUs (Intel Xeon).", "vdW-DF2 relaxation (81 atoms): 563 s on 8 vCPUs (AMD EPYC).", "vdW-DF2 single point (81 atoms): 293 s on 8 vCPUs (Intel Xeon)."]}